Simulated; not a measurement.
{"formula": "K2AgAs3Se6", "space_group": "P2_1/c", "property": "point defect", "of": {"defect": "F on Se's site", "site": ["Se", "4e", 0.0889, 0.2234, 0.056]}, "method": {"name": "HSE06 supercell at one k-point, with the atoms held where r²SCAN+rVV10 left them after a search in PBEsol, and corrected for its size", "program": "VASP 6.6.1, with our DFT code for the band gap and the permittivities, and pydefect 0.10.1 for the correction"}, "notes": ["Only the nearest neighbours are listed, so longer bonds may be left out.", "The remaining notes are on the crystal's structure and ground state.", "r²SCAN+rVV10 puts Cu's and Ag's filled d levels too high, so such a compound's gap is typically 0.6 to 1.1 eV too narrow, and can close."], "caution": "Some of these results are doubtful; see the notes after them.", "values": {"host_band_gap_eV": 2.14, "stable_charges": [1, -1], "transition_levels": [{"charges": "+1/-1", "above_valence_band_eV": 1.31, "below_conduction_band_eV": 0.82}]}, "structure": {"cell": {"a": 12.598, "b": 7.504, "c": 17.93, "beta": 127.96}, "sites": [["K", "4e", 0.0846, 0.1175, 0.2399], ["K", "4e", 0.2813, 0.6331, 0.6133], ["Ag", "4e", 0.0266, 0.0097, 0.4269], ["As", "4e", 0.2816, 0.0919, 0.6575], ["As", "4e", 0.3341, 0.558, 0.3699], ["As", "4e", 0.3863, 0.169, 0.5066], ["Se", "4e", 0.0889, 0.2234, 0.056], ["Se", "4e", 0.1527, 0.6924, 0.229], ["Se", "4e", 0.2158, 0.0943, 0.9196], ["Se", "4e", 0.2522, 0.5844, 0.959], ["Se", "4e", 0.3839, 0.2098, 0.8142], ["Se", "4e", 0.4582, 0.2426, 0.6644]], "relaxed_in": "r²SCAN+rVV10", "starting_structure": "a measured one from the Crystallography Open Database"}, "ground_state": {"method": "r²SCAN+rVV10", "program": "our DFT code", "energy_above_hull_meV_per_atom": 0, "magnetic_order": "none"}, "notes_on_the_results": {"notes": ["Charges from +1 to −1 were calculated, in a supercell of 96 atoms whose images lie 14.7 Å apart. There, at one mean-value k-point, away from Γ, VASP relaxed 15 defect structures with PBEsol, and then, with r²SCAN+rVV10, the best at each charge that the defect held. A relaxation stops, often at its first step in the second functional, once it is predicted to gain under 4 meV more in the first or 8 meV in the second, and that gain is counted. One that runs out of steps may have up to 50 meV left. The size correction (after Kumagai and Oba) uses a static permittivity of 8.9 to 11.8 by axis. Of three sites it is on the one that is lowest at a charge of +1, by 0.05 and 0.25 eV in PBEsol. Its other charges were started only there, and on another site its levels may differ. Of the six sites that Se has, only three were calculated.", "VASP then ran HSE06 on three of the defect's structures and on the perfect cell, with the atoms held. Those are the states that were stable in r²SCAN or might become so, and the hybrid hasn't tested any other charge. The valence-band top is the perfect cell's highest level, moved by r²SCAN's step from its k-point to the true top, and the gap of 2.1 eV is HSE06's by our DFT code.", "As the Fermi level rises through the gap, the defect's charge goes from +1 to −1. (+1/−1) lies 1.31 eV above the valence-band top and 0.82 eV below the conduction-band bottom. It takes more than one electron at once (negative U), and there the charge 0 lies 0.33 eV higher.", "Counting from the valence-band top, the study from r²SCAN+rVV10's energies, in the same gap, has (+1/−1) at 1.15 eV.", "At a charge of +1, it has 1 As at 1.86 Å and 1 K at 2.85 Å, where Se had 1 As at 2.39 Å, 2 Ag at 2.72 to 2.78 Å and 1 K at 3.32 Å (of which 2 Ag are now 3.46 to 3.75 Å away), and lies 0.8 Å off the site. At a charge of −1, it has 1 As at 2.18 Å and 2 K at 2.56 to 2.70 Å, where Se had 1 As at 2.39 Å, 2 Ag at 2.72 to 2.78 Å and 1 K at 3.32 Å (of which 1 K is now 3.53 Å away and 2 Ag are now 3.01 to 4.16 Å away), and lies 1.3 Å off the site, and one As atom has moved 1.3 Å towards the defect's site.", "Not every starting structure settled in the search for a distortion that traps an electron at a charge of +1, so a lower state at a charge of 0 may have been missed."], "on_the_method": {"known_error": "Twenty donors' levels were 0.13 eV from measured ones on average, but the eight deeper than 0.1 eV were 0.3 off and the worst 1.2."}}, "run_times": {"this_property": ["Our DFT code, r²SCAN single point, 2 runs (48 atoms): 25 s (12 k-points) and 40 s (32 k-points) on 16 vCPUs (Intel Xeon).", "Our DFT code, r²SCAN single point with band energies, 4 runs (48 atoms): from 31 s (18 k-points, bands at 4 k-points) to 2.2 min (12 k-points, bands at 55 k-points) on 16 vCPUs, summing to 5.6 min.", "Our DFT code, HSE06 single point with band energies (48 atoms, 4 k-points, bands at 3 k-points): 1.8 h on 32 vCPUs (Intel Xeon).", "Our DFT code, r²SCAN DFPT Γ-point phonons, permittivity and Born charges with their ground state (48 atoms, 12 k-points, further k-points of its own for the field's response): 22 min on 16 vCPUs (Intel Xeon).", "pydefect, finite-size charge corrections, 19 runs: 2 to 5 s each on 4 vCPUs (AMD EPYC), summing to 54 s.", "Its runs, timed or not, include those on the perfect crystal, and the semilocal search for the defect's structures."]}}